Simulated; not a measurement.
{"formula": "Gd3TaO7", "space_group": "Cmcm", "property": "Bader charges", "method": {"name": "r²SCAN, with Bader's analysis of the density", "program": "our DFT code", "known_error": "In our tests on over 100 crystals, our DFT code's and VASP's mean charges of an element differed by 0.01 e in the median, and by about 0.3 e at most, in perchlorates, where our DFT code's match a calculation with all the electrons."}, "notes": ["Sites are numbered by element in the order of the structure's list, and are given only where an element's atoms differ by 0.05 e or more.", "A Bader charge is not an oxidation state: in a salt it's usually smaller, and in an alloy it also counts how the atoms share the space.", "Our own script averages the atoms' charges, and gives any maximum of the density on a bond between two like atoms of a non-metal or metalloid to those atoms.", "The values leave out spin–orbit coupling.", "The remaining notes are on the crystal's structure and ground state.", "In a wide-gap oxide of Ti, V, Nb, Ta, Mo or W, the gap in r²SCAN is typically 0 to 15% below the measured edge of absorption, by our tests.", "r²SCAN can choose the wrong magnetic order, or give one to a crystal that really has none."], "caution": "The crystal's structure or ground state is in some doubt; see the notes after the results.", "values": {"mean_charges_e": {"Gd": 2.18, "Ta": 3.02, "O": -1.37}, "charges_of_unlike_sites_e": {"O1": -1.34, "O2": -1.4, "O3": -1.36}, "mean_basin_volumes_Å3": {"Gd": 14.5, "Ta": 8.8, "O": 13.8}}, "structure": {"cell": {"a": 10.703, "b": 7.371, "c": 7.545}, "sites": [["Gd", "4a", 0, 0, 0], ["Gd", "8g", 0.2288, 0.2904, 0.25], ["Ta", "4b", 0, 0.5, 0], ["O", "4c", 0, 0.4255, 0.25], ["O", "8g", 0.1317, 0.0221, 0.25], ["O", "16h", 0.128, 0.3094, 0.5353]], "relaxed_in": "r²SCAN", "starting_structure": "a calculated one from the Materials Project"}, "ground_state": {"method": "r²SCAN", "program": "our DFT code", "energy_above_hull_meV_per_atom": 14, "magnetic_order": "ferrimagnetic", "kind_of_order_is_decided_in_this_method": false}, "notes_on_the_results": {"notes": ["The remaining notes are on the crystal's structure and ground state.", "The crystal lies 14 meV per atom above another structure of this formula, one from the Materials Project in space group C222_1.", "The magnetic order is undecided, since the lowest states are too close to rank with confidence.", "The gap depends on the order: in r²SCAN and on the same k-points, another state, with opposed spins and no net moment, has a gap that is 0.25 eV wider."]}, "run_times": {"this_property": ["Our DFT code, r²SCAN single point with Bader charges (22 atoms, 128 k-points, spin-polarised): 56 s on 16 vCPUs (AMD EPYC)."]}}